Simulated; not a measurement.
{"material": "amorphous Si₆₂B₃₁Al₇ oxynitride with 62% N", "nominal_atomic_percent": {"Al": 2.94, "B": 13.02, "N": 35.97, "O": 22.04, "Si": 26.03}, "how_its_cells_were_made": "The learned potential PET-MAD-S 1.6 cooled 6 melts of about 100 atoms (starting temperature 3900 to 4300 K) at 110 to 120 K/ps, with its pressure corrected to DFT's, to 45% of their starting temperature, and then to 300 K in a few ps. VASP, in r²SCAN+rVV10 without spin, then relaxed each glass's atoms and volume at 0 K. Springs kept the hot anions from pairing. So fast a quench leaves more disorder than a real glass has, and the composition may really crystallise or unmix.", "caution": "Some of these results are doubtful; see the notes after them.", "cell": "Number 3 of 6. One cell's values scatter about the glass's.", "atoms_in_the_cell": {"Al": 3, "B": 13, "N": 36, "O": 22, "Si": 26}, "structure": {"method": "A learned potential's quench, last relaxed in r²SCAN+rVV10 by our DFT code.", "cubic_cell_side_angstrom": 10.744, "positions_angstrom": {"Al": [[9.37, 10.57, 5.43], [4.62, 6.11, 5.48], [1.05, 8.37, 1.7]], "B": [[2.79, 4.09, 10.66], [1.79, 5.39, 1.95], [3.23, 10.05, 5.45], [10.05, 2.13, 3.87], [5.27, 0.65, 4.73], [1.03, 9.28, 6.34], [10.17, 6.45, 5.54], [8.58, 2.35, 5.97], [8.67, 1.06, 8.08], [3.0, 1.46, 4.26], [3.37, 8.07, 10.72], [6.55, 6.08, 1.08], [4.5, 3.95, 8.74]], "N": [[1.5, 8.12, 7.05], [8.63, 2.62, 0.7], [8.19, 4.09, 9.1], [8.77, 9.45, 4.12], [0.07, 7.04, 4.3], [5.96, 7.44, 4.96], [9.62, 5.91, 0.15], [1.81, 4.98, 0.59], [6.53, 8.91, 2.5], [3.11, 2.82, 4.85], [3.79, 6.43, 7.3], [2.94, 6.79, 4.88], [8.75, 2.08, 4.56], [5.79, 1.99, 4.55], [1.29, 6.14, 8.98], [6.99, 4.88, 0.58], [7.22, 1.44, 8.19], [9.62, 1.63, 9.06], [3.39, 4.46, 9.38], [6.23, 10.31, 4.79], [3.99, 9.03, 6.09], [2.06, 8.61, 0.21], [8.28, 6.93, 2.91], [7.51, 0.82, 2.6], [10.43, 9.68, 6.53], [2.1, 1.58, 3.14], [4.56, 8.83, 0.41], [3.85, 0.39, 4.74], [5.54, 3.69, 8.04], [5.64, 6.62, 2.02], [1.71, 4.75, 3.22], [7.35, 7.19, 0.29], [8.58, 10.2, 8.59], [0.25, 9.95, 9.32], [10.26, 1.34, 2.66], [0.08, 5.68, 6.47]], "O": [[0.25, 2.88, 4.5], [1.18, 0.51, 0.63], [8.88, 7.03, 5.55], [0.04, 3.81, 9.9], [6.39, 9.44, 7.25], [5.17, 4.68, 4.73], [5.81, 10.53, 9.67], [3.68, 6.95, 10.02], [5.87, 2.54, 0.53], [4.47, 3.14, 2.61], [9.06, 1.19, 6.64], [3.12, 10.63, 9.65], [1.16, 9.75, 2.75], [4.34, 0.68, 1.12], [1.85, 10.08, 5.55], [7.89, 3.32, 6.55], [1.75, 6.8, 2.3], [7.18, 3.46, 2.78], [3.17, 2.9, 0.45], [9.13, 10.7, 0.58], [10.08, 8.2, 1.42], [9.88, 7.62, 8.29]], "Si": [[5.7, 8.97, 5.78], [2.98, 7.64, 6.4], [8.89, 1.17, 1.63], [7.3, 10.06, 3.43], [0.48, 5.34, 10.26], [9.36, 3.05, 9.9], [4.43, 2.3, 1.24], [1.05, 0.54, 2.29], [9.24, 7.75, 4.1], [9.69, 0.14, 9.84], [5.9, 8.15, 1.15], [3.03, 6.07, 8.79], [7.24, 2.12, 3.69], [10.0, 9.21, 8.09], [6.57, 7.32, 3.35], [1.68, 10.1, 10.27], [7.09, 3.16, 8.02], [7.14, 3.32, 1.16], [6.8, 10.53, 8.39], [1.74, 3.16, 3.86], [4.47, 10.43, 10.57], [4.65, 3.27, 4.25], [0.44, 6.77, 7.63], [1.61, 6.37, 4.0], [8.11, 5.46, 10.18], [8.92, 7.13, 1.28]]}}, "density": {"method": "The volume that VASP's r²SCAN+rVV10 gave after the learned potential's quench.", "known_error": "It was 4% from the measured density (root mean square) in 45 oxide glasses and dense films.", "g_per_cm3": 2.42}, "thermal_conductivity": {"method": "Calculated by the harmonic theory of Allen and Feldman, in r²SCAN+rVV10 without spin, by our plane-wave PAW DFT code. That relaxed the cell's atoms again at its volume, to 0.003 eV/Å, and found its force constants by perturbation theory, at 500 eV and Γ. They were interpolated to 4×4×4 wavevectors, with the long-ranged forces of the Born charges. A mode's diffusivity sums its couplings to the others by the heat flux, and we gave that sum's delta function a Gaussian's standard deviation of 1.9 meV, which is four spacings of the lower half of the modes. The modes have Bose–Einstein statistics, and the structure is frozen at every temperature. Anharmonicity, the long free paths of sound waves, any electrons' heat and a film's interfaces are left out.", "known_error": "It usually reads low, and it failed its check on films. For about 55 bulk oxide glasses at room temperature, it gave a median 0.8 of the measured value, and 0.65 to 1.1 for eight in ten. About a quarter of those were measured as diffusivities, which we multiplied by our own heat capacities. For 19 oxide and nitride films the median was 0.8 too, but that range was 0.5 to 1.6, and it predicted the changes between one laboratory's films no better than assuming none. In–Zn and In–Ga–Zn oxides read 0.45 to 0.75, and no oxide of Hf or Zr could be checked. Other temperatures are nearly unchecked, and the cold values can be much lower still, as Si₃N₄'s was at 100 K.", "at_300_k_w_per_m_k": 0.968, "along_x_y_and_z_at_300_k_w_per_m_k": [1.02, 0.94, 0.939], "by_temperature_w_per_m_k": {"100 K": 0.387, "150 K": 0.595, "200 K": 0.754, "250 K": 0.875, "300 K": 0.968, "400 K": 1.1, "500 K": 1.18, "600 K": 1.23}}, "dielectric_response": {"method": "Perturbation theory in r²SCAN+rVV10 by our DFT code, on a shifted 2×2×2 mesh, with the ions' part from the harmonic modes at Γ. One soft mode can dominate that part in a cell.", "known_error": "These weren't themselves checked against measurements. In 356 oxide cells both constants were a median 2% above those of a method in VASP, whose static constant erred by about 25% against measured oxides. That one was 1.6 to 1.8 times too high for five of nine films with much La or Zr, and only 0.4 to 0.6 of the four highest measured constants, those of Nb₂O₅, SrTa₂O₆, LaLuO₃ and a bismuth borate.", "electronic_dielectric_constant": 3.06, "static_dielectric_constant": 5.77, "mean_born_charges_e": {"Al": 2.85, "B": 1.94, "N": -2.12, "O": -1.79, "Si": 3.16}}, "notes_on_the_results": {"caution": ["In this cell, as last relaxed in r²SCAN+rVV10 by our DFT code, boron has only two neighbours within 2 Å at 1 of 13 sites. The learned potential's fast quench often leaves such atoms, which a real glass needn't have. In r²SCAN+rVV10, cells with them typically have a harmonic mode at 1,800 to 2,100 cm⁻¹, which cells without them lack."]}, "run_times": ["r²SCAN+rVV10 relaxation, perturbation theory with a field and Allen–Feldman sums in our DFT code (100 atoms): 341 s on 16 vCPUs (AMD EPYC)."]}